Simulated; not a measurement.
{"step": "RuH2(PF3)* → RuH(PF3)* + H*", "face": "RuAl(100)", "about": "Part of a network of reactions for the thermal atomic layer deposition of RuAl on itself. The slab was cut from the crystal at rev-vdW-DF2's lattice (a = 2.993 Å), and is 8.8 Å thick, with its lowest 57% of atoms held and Al outermost. In rev-vdW-DF2 it had the lowest surface energy of 8 endings of 5 low-index faces that aren't polar, each in its smallest cell, at chemical potentials midway between those of the film's equilibria with its two neighbouring solids. In rev-vdW-DF2's tests of this slab with Cl, CO and an adatom, a finer k-mesh than the energies' moved an energy of adsorption by up to 0.02 eV (0.9%), a wider cell (where the site was the same) by 0.02 eV (0.9%), and more held layers by 0.02 eV (1.2%), where the percentages are of those energies' mean size.", "method": "Plane-wave PAW DFT in our DFT code. rev-vdW-DF2 made the structures and vibrations, from starts that learned potentials proposed, and r²SCAN+rVV10, optB88-vdW and RPBE are single points on those structures. optB88-vdW is close kin to rev-vdW-DF2, so their agreement shows little, and RPBE has no dispersion, so it binds large fragments too weakly. A star marks what is adsorbed. Each fragment is alone in its cell on a clean face, where a film that grows is crowded and rough. Energies are electronic, with no zero-point energy unless they say so. The slab is Al48Ru36, with its lowest 48 atoms held, in a cell of 1.07 nm² by 27.5 Å, with a dipole correction. Its k-mesh is 2×2 shifted for structures and 3×3 for energies, which are extrapolated from a Gaussian smearing of 0.2 eV. Each energy had a search for lower electronic states. rev-vdW-DF2's also tested for a magnet, and the other methods have spin only where it found one. Wavenumbers are with the slab held still, so by the reduced mass the stretch of a bond to one of its atoms is too low, by up to about half where that atom is much the lighter. Reactants and products are each at their lowest found, and apart, from runs that aren't among those timed here. Atoms count as bonded within 1.22 times the sum of their covalent radii plus 0.1 Å, and hollows of different stacking aren't told apart.", "search": "The learned potential PET-MAD began 18 scans and 40 guesses with the bonds half made, and refined the lowest, which it also tried at 24 other places. Another learned potential climbed from 32 copies of the lowest tops. DFT tried 4 of the lowest paths, and a lower one may exist. Moves between sites and conformers are taken to be faster than the step. One calculator jumped between all these structures, which is the likely cause of any warning on its trajectory's energy.", "known_errors": ["Against 15 barriers of small molecules on Ru, Rh, Ir and NiAl, derived from measurements (three are those of functionals that match molecular beams, one of them RPBE), the mean absolute error was 0.41 eV (46% of the mean size) in rev-vdW-DF2, 0.50 (55%) in r²SCAN+rVV10, 0.35 (39%) in optB88-vdW and 0.16 (18%) in RPBE. On average rev-vdW-DF2 put the 7 from the gas 0.56 eV (77%) too low, the 5 splittings on the surface 0.29 eV (31%) too low and the 3 recombinations 0.28 eV (22%) too high. In rev-vdW-DF2, 29 differences between them of over 0.2 eV (0.87 on average) were 58% off, and 86% had the right sign. So rev-vdW-DF2 missed our pass mark (0.2 eV and 25%, with differences under 50% off and 85% right in sign). RPBE met it. Trends between faces are barely tested. No measured case had a halogen, a precursor or a large ligand, or was on Mo or a silicide.", "In all 26 whole reactions that were checked against tabulated enthalpies (of metal halides, carbonyls and RuO₄), all four methods put the way from the gaseous precursor to the film too far uphill, by a mean 1.6 to 1.9 eV a molecule (47% to 57% of the mean size). Their spread doesn't show this error, and how it's shared among the steps is unknown.", "A random 162 steps were searched again on PET-MAD alone, about three times as hard and from another seed. In rev-vdW-DF2 its top was over 0.1 eV lower (about 14% of a typical barrier) in 24, and that much higher in 11. Only 10 of the lower ones were converged saddles that lead to the products, and those were at most 0.5 eV lower.", "As a test of the program alone, VASP made r²SCAN+rVV10 single points on the same structures for 1099 steps of smaller fragments without spin. Its barriers differed from our DFT code's by a mean 0.004 eV (0.6% of their mean size), and by at most 0.03."], "outcome": "The top is a saddle that was converged on DFT's forces, with a negative curvature along its mode. DFT relaxations from its two sides gave the structures before and after it. Those could stop at 0.05 eV/Å, so either may be a shelf and no true minimum.", "top_above_the_reactants_eV": {"rev-vdW-DF2": 0.99, "r²SCAN+rVV10": 0.98, "optB88-vdW": 1.05, "RPBE": 1.1, "range": "0.12 eV, 12% of their mean size (0.07 eV without RPBE)"}, "reaction_energy_eV": {"rev-vdW-DF2": 0.76, "r²SCAN+rVV10": 0.97, "optB88-vdW": 0.71, "RPBE": 0.75, "range": "0.26 eV, 33% of their mean size (0.26 eV without RPBE)", "signs": "agree"}, "rates": {"about": "By transition-state theory, at kT/h over the highest in free energy of the top and the two sides, with no tunnelling, diffusion or count of equivalent paths. Where two fragments meet, a constant is per site, and is to be multiplied by both coverages. The adsorbate's atoms vibrate harmonically on a rigid slab, with imaginary modes and those under 50 cm⁻¹ raised to that, which understates the entropy of what is loosely bound.", "°C": [200, 300, 400], "forward": {"rev-vdW-DF2_zero_point_change_to_the_top_eV": -0.1, "rev-vdW-DF2_prefactor_over_the_top_at_300_°C_per_s": "2.0e+13", "log10_rate_constant_per_s": {"rev-vdW-DF2": [3.7, 5.5, 6.7], "r²SCAN+rVV10": [3.8, 5.6, 6.8], "optB88-vdW": [3.1, 4.9, 6.3], "RPBE": [2.5, 4.5, 5.9], "range": [1.3, 1.1, 0.9], "range_without_RPBE": [0.7, 0.7, 0.5]}}, "backward": {"rev-vdW-DF2_zero_point_change_to_the_top_eV": -0.03, "rev-vdW-DF2_prefactor_over_the_top_at_300_°C_per_s": "6.7e+12", "log10_rate_constant_per_s": {"rev-vdW-DF2": [10.7, 11.1, 11.4], "r²SCAN+rVV10": [13.0, 13.0, 13.0], "optB88-vdW": [9.5, 10.1, 10.6], "RPBE": [9.3, 10.0, 10.4], "range": [3.7, 3.0, 2.6], "range_without_RPBE": [3.5, 2.9, 2.4]}}}, "in_rev-vdW-DF2": {"apart": {"RuH2(PF3)*": "Ru to 4 Al and 1 Ru; H to 1 Al (×2)", "RuH(PF3)*": "Ru to 4 Al and 1 Ru", "H*": "H to 1 Al"}, "along_the_path": {"before": {"eV_against_the_top_on_the_structures_mesh": -0.1, "parting_Ru1–H7_Å": 1.93, "bonded": "Ru to 4 Al and 1 Ru; H to 1 Ru"}, "top": {"eV_against_the_top_on_the_structures_mesh": 0.0, "parting_Ru1–H7_Å": 2.64, "bonded": "Ru to 4 Al and 1 Ru; H to 1 Ru"}, "after": {"eV_against_the_top_on_the_structures_mesh": -0.01, "parting_Ru1–H7_Å": 2.93, "bonded": "Ru to 4 Al and 1 Ru; H to 1 Ru"}}, "at_the_top": {"bonds_to_the_slab_Å": {"Ru1–Al(s)": [2.39, 2.4, 2.65, 2.66], "Ru1–Ru(s)": [2.85], "H7–Ru(s)": [1.67]}, "own_bonds_Å": {"Ru1–P3": 2.17, "F2–P3": 1.6, "P3–F4": 1.59, "P3–F5": 1.59, "Ru1–H6": 1.63}, "bader_charge_e": -1.99, "bader_charges_e": {"Ru1": -1.36, "F2": -0.81, "P3": 2.27, "F4": -0.8, "F5": -0.8, "H6": -0.23, "H7": -0.26}, "work_function_eV": {"clean": 3.36, "with_it": 4.66}, "d_band_centre_of_the_bonded_atoms_when_clean_eV": -1.24, "largest_move_of_a_slab_atom_Å": 0.34, "wavenumbers_cm-1": "273i 22 26 27 106 116 130 205 215 286 339 340 343 464 478 501 759 781 806 1686 1890", "structure_Å": "Ru1 0.00 0.00 1.42; F2 -2.00 1.31 3.69; P3 -0.68 0.43 3.44; F4 0.25 1.21 4.48; F5 -1.08 -0.75 4.44; H6 1.20 -0.83 2.16; H7 -2.11 1.43 0.74; Ru(s) 0.31 -0.20 -1.40; Al(s) -1.82 -0.85 0.13; Al(s) 0.10 2.02 0.13; Al(s) 2.29 0.19 0.08; Al(s) 0.72 -2.17 0.09; Ru(s) -2.09 1.41 -0.93"}}, "run_times": ["a search for a fragment's poses with the learned potential PET-MAD (91 atoms): 1,141 s on 16 vCPUs (Intel Xeon).", "a search for a step's saddles with the learned potential PET-MAD (91 atoms): 663 s on 16 vCPUs (AMD EPYC).", "rev-vdW-DF2 search for a saddle and its ends in our DFT code, with the learned potential PET-MAD choosing the steps, 2 runs (91 atoms): 266 to 755 s each on 16 vCPUs (AMD EPYC).", "rev-vdW-DF2 relaxation of a slab in our DFT code (84 atoms): 28 s on 16 vCPUs (AMD EPYC).", "rev-vdW-DF2 single point on a slab in our DFT code, with a search for lower electronic states, 3 runs (84 to 91 atoms): 16 to 509 s each on 16 vCPUs (AMD EPYC, Intel Xeon).", "r²SCAN+rVV10 single point on a slab in our DFT code, with a search for lower electronic states, 2 runs (84 to 91 atoms): 105 to 299 s each on 16 vCPUs (AMD EPYC, Intel Xeon).", "optB88-vdW single point on a slab in our DFT code, with a search for lower electronic states, 2 runs (84 to 91 atoms): 30 to 52 s each on 16 vCPUs (AMD EPYC).", "RPBE single point on a slab in our DFT code, with a search for lower electronic states, 2 runs (84 to 91 atoms): 25 to 111 s each on 16 vCPUs (AMD EPYC, Intel Xeon).", "searches for saddles and their ends with a learned potential, and not DFT (91 atoms): 8 s on one shared H100.", "rev-vdW-DF2 force constants of an adsorbate by finite differences in our DFT code, 2 runs (91 atoms): 323 to 541 s each on 16 vCPUs (AMD EPYC, Intel Xeon)."]}